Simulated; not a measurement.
{"formula": "NaNO3", "space_group": "R-3c", "property": "lattice thermal conductivity", "of": {"temperature_K": 600}, "method": {"name": "the phonons' Boltzmann equation with three-phonon, four-phonon and isotope scattering, and wave-like tunnelling between branches, on forces from r²SCAN", "program": "The DFT code, phono3py 4.13 and FourPhonon 1.3, with our own scripts for the force constants", "known_error": "In our tests near 300 K, some in PBEsol, crystals that were too anharmonic for this method or had imaginary modes came out at 0.3 to 4 times the measured value."}, "notes": ["Wavevectors q are in the reciprocal axes of the conventional cell.", "The remaining notes are on the crystal's structure and ground state.", "The gap in r²SCAN is typically 20 to 30% too narrow, by our tests."], "caution": "Some of these results are doubtful; see the notes after them.", "values": {"conductivity_W_per_m_K": null}, "structure": {"cell": {"a": 5.075, "c": 16.39}, "sites": [["Na", "6b", 0, 0, 0], ["N", "6a", 0, 0, 0.25], ["O", "18e", 0.2466, 0, 0.25]], "relaxed_in": "r²SCAN", "starting_structure": "a measured one from the Crystallography Open Database"}, "ground_state": {"method": "r²SCAN", "program": "dft", "energy_above_hull_meV_per_atom": 0, "magnetic_order": "none"}, "notes_on_the_results": {"notes": ["The conductivity isn't settled, since the calculation gives its phonons a mean width of 47.1% of their frequencies, counting none as over 100%, which is too wide for the method, whose limit is 8%. That width may be the method's error, since the crystal has stiff bonds, with phonons up to 1484 cm⁻¹, and where such bonds swing, as in a molecular ion, this method can overstate four-phonon scattering. Without four-phonon scattering, whose calculated rates are unsure once they are so high, the mean width would be 6.0%. The fitted force constants give no imaginary phonon.", "The solution itself came to 1.07 W/(m K), as a mean over directions. That and the figures below may be far off, and count as no values. In our tests, crystals that were too anharmonic mostly came out at 0.4 to 0.9 times their measured conductivities, but CuI at 4 times. The force constants were fitted to the forces in 96 randomly displaced supercells, with Born charges found by perturbation theory with r²SCAN.", "By direction, the solution came to 1.39 W/(m K) in the plane of a and b, and 0.43 along c.", "The heat capacity is 2.85 MJ/(m³ K). In displacements as large as classical thermal motion's, the cubic forces are 19% of the harmonic ones. The strongest bonds set that figure, which says little of a loosely held atom. Over all the modes, most of which carry little heat, the phonons' widths are on average 47.1% of their frequencies, and would be 6.0% without four-phonon scattering. Four-phonon collisions make 70% of the scattering of those that carry the heat.", "Half of the heat is carried by phonons below 53 cm⁻¹, and nine tenths below 194, in a spectrum that reaches 1484 and whose widest gap runs from 279 to 728. Half is carried by free paths of over 1.0 nm, in modes that hold 0.89% of the heat capacity. Half is carried by phonons that are faster than 2.5 km/s, and half by those that live longer than 0.42 ps. These medians follow whichever modes still carry the heat, so more scattering can raise them. Those figures are of the mean over directions. In the worst one, half of the heat is carried by modes that hold 0.50% of the heat capacity, and the carriers' velocities have a median component that way of 2.2 km/s, and their lifetimes a median of 0.50 ps. In the best, those are 0.53%, 1.9 km/s and 0.40 ps.", "By frequency, in steps of 25 cm⁻¹ from zero, the shares of the heat are 14, 33, 19, 7, 8, 5, 3, 3, 3 and 2%, with 4% above 250. By branch, counted from the lowest at each wavevector, the first 6 carry 20, 30, 19, 3, 2 and 3%, and the other 24 together 22%.", "These are the 8 modes with the largest shares of the heat on this mesh of 1,089 wavevectors, each with its number of equivalent wavevectors, its frequency, speed and lifetime, and their joint share: branch 2 at q = (1/11, 0, 0), ×6, 21 cm⁻¹, 3.4 km/s, 2.1 ps, 4.7%; branch 3 at q = (0, 0, 1/3), ×2, 28 cm⁻¹, 4.0 km/s, 4.1 ps, 4.6%; branch 3 at q = (1/11, 0, 0), ×6, 37 cm⁻¹, 5.3 km/s, 0.82 ps, 4.4%; branch 2 at q = (1/11, 0, 1/3), ×6, 23 cm⁻¹, 2.5 km/s, 2.6 ps, 2.7%; branch 2 at q = (1/11, 1/11, 1/3), ×12, 39 cm⁻¹, 3.5 km/s, 0.73 ps, 2.5%; branch 2 at q = (0, 1/11, 1/3), ×6, 35 cm⁻¹, 3.5 km/s, 1.0 ps, 2.1%; branch 2 at q = (1/11, 1/11, 2/3), ×12, 48 cm⁻¹, 3.4 km/s, 0.69 ps, 2.0%; branch 1 at q = (0, 1/11, 1/3), ×6, 25 cm⁻¹, 3.0 km/s, 1.2 ps, 1.9%. The modes nearest Γ also stand for the longer waves that the mesh misses, so their shares, and those of the lowest frequencies, depend on the mesh. The four-phonon rates are sampled at random, so the lifetime and share of a mode that is scattered mostly that way can be far off.", "It would be 146% higher without four-phonon scattering, the same with one isotope of each element, and the same by relaxation times. The rise without four-phonon scattering is more than those collisions' share suggests, partly since it rests on modes with little other scattering, which are sampled coarsely. Tunnelling between modes gives 84% of it, or 0.90 W/(m K), which is left out of the shares of the heat above. Our own correction for the longest sound waves, which phono3py's mesh samples poorly, gives 2% of the conductivity. In grains of 100 nm, whose walls scatter every phonon, it is 1.07 W/(m K), or 100% as much. Of the heat in those grains, tunnelling aside, half is carried below 55 cm⁻¹ and nine tenths below 199, and the lowest three branches carry 68%. With the bulk crystal's tunnelling, the conductivity within such a grain is 1.39 W/(m K) along a, 1.39 along b and 0.42 along c. Tunnelling isn't calculated again for the mean values without four-phonon scattering, with one isotope of each element and in grains, but is held at 0.90 W/(m K).", "By the fitted force constants, the lowest optical mode at Γ is 66 cm⁻¹, with 76% of its kinetic energy on O and 22% on Na; and the lowest mode of the waves that double the cell, at q = (1/2, 0, 1/2), is 59 cm⁻¹, with 84% of its kinetic energy on O and 12% on N.", "At 600 K its phonons are strongly damped. Heat then also shifts their frequencies, which is left out, and can change the value by a third or more. The widths and the four-phonon share may be too high, and the conductivity too low, since the crystal has stiff bonds, with phonons up to 1484 cm⁻¹, and where such bonds swing, as in a molecular ion, this method can overstate four-phonon scattering.", "A separate calculation of its harmonic spectrum, by frozen waves, found no imaginary mode at its own wavevectors."]}, "run_times": {"this_property": ["Drawing of randomly displaced supercells: 1 s on 4 vCPUs (Intel Xeon).", "r²SCAN single point, 98 runs: from 6 s (30 atoms, 2×2×2 k-mesh) to 23 s (50 atoms, 2×2×2 k-mesh) on 4 vCPUs (AMD EPYC), summing to 20 min.", "r²SCAN single point, 2 runs (50 atoms, 12 k-points): 9 to 10 s each on 16 vCPUs (AMD EPYC).", "r²SCAN DFPT permittivity and Born charges with their ground state (10 atoms, 108 k-points, further k-points of its own for the field's response): 6 s on 16 vCPUs (AMD EPYC).", "phono3py and FourPhonon, phonon Boltzmann transport with three-phonon scattering and randomly sampled four-phonon processes, after a fit of force constants to given forces (10 atoms, 1,089 three-phonon q-points): 3.2 min on 16 vCPUs (AMD EPYC).", "Together these used 2.3 vCPU-hours."]}}